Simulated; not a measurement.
{"formula": "GdNiO3", "space_group": "R-3c", "property": "relaxed structure and formation energy", "method": {"name": "r²SCAN+U (U = 2.4 eV on Ni)", "program": "dft", "known_error": "On oxides and halides with a U in our tests, it missed measured formation enthalpies by 0.03 eV per atom and volumes by 1% on average. Its competing phases and elements may have used any of our builds. Put on one zero, their energies agreed within 0.13 meV per atom in nine of ten, but about one magnetic run in fifty ended in another state."}, "notes": ["A learned potential took the relaxation's first steps, and DFT finished it. No distortion of lower symmetry was looked for, except any that an order of spins or orbitals brings, so the crystal may be unstable against one.", "The hull is built from a list of measured and predicted phases of these elements, in the same method. Most of those were relaxed by a learned potential and then loosely by DFT, which in a few left the potential's cell as it was.", "The energies of the metals with a U, and of O₂, F₂ and Cl₂, each have a shift that is fitted to measured formation enthalpies.", "The states at the Fermi level are averaged over about 0.1 eV.", "The formation energy is relative to ferromagnetic hcp Gd, Ni's fitted energy and O₂'s fitted energy.", "r²SCAN+U can choose the wrong magnetic order, or give one to a crystal that really has none."], "caution": "Some of these results are doubtful; see the notes after them.", "structure": {"cell": {"a": 5.423, "c": 12.612}, "sites": [["Gd", "6a", 0, 0, 0.25], ["Ni", "6b", 0, 0, 0], ["O", "18e", 0.4193, 0, 0.25]], "relaxed_in": "r²SCAN+U (U = 2.4 eV on Ni)", "before_relaxation": {"source": "a calculated one from the Open Quantum Materials Database", "space_group": "R-3c", "cell": {"a": 5.396, "c": 12.425}, "sites": [["Gd", "6a", 0, 0, 0.25], ["Ni", "6b", 0, 0, 0], ["O", "18e", 0.4193, 0, 0.25]]}}, "values": {"formation_energy_eV_per_atom": -2.422, "energy_above_hull_meV_per_atom": 26, "band_gap_eV": 0.0, "states_at_fermi_level_per_eV_per_atom": 0.11, "unenhanced_sommerfeld_coefficient_mJ_per_K2_per_mol_of_atoms": 0.27, "density_g_per_cm3": 8.19, "volume_Å3_per_atom": 10.71, "magnetic_order": "ferromagnetic", "kind_of_order_is_decided_in_this_method": false, "net_moment_μB_per_formula_unit": 8.0, "dimensions_of_bonding": 3, "is_polar": false, "nearest_neighbours_Å": {"Ni–O": 1.94, "Gd–O": 2.27}, "neighbours": {"Gd": "9 O (3 at 2.27 and 6 at 2.66 Å) [3 more O at 3.15 Å]", "Ni": "6 O at 1.94 Å [NiO₆ octahedron, angles 87 to 93°]", "O": "2 Ni at 1.94 Å (154° apart) and 3 Gd (1 at 2.27 and 2 at 2.66 Å)"}, "shortest_distances_of_other_pairs_Å": {"Gd–Ni": 3.15, "Gd–Gd": 3.77, "Ni–Ni": 3.77}, "lowest_mixture_of_other_formulas": [{"formula": "GdO2", "space_group": "C2/m", "share_of_atoms": 0.6, "formation_energy_eV_per_atom": -3.223, "structure_is_by_analogy": true}, {"formula": "NiO", "space_group": "Fm-3m", "share_of_atoms": 0.4, "formation_energy_eV_per_atom": -1.234, "structure_is_from": "the Materials Project"}], "energy_above_that_mixture_meV_per_atom": 5}, "measured": ["Measured on GdNiO3 (Pnma): saturation moment per atom 1.5 μB (powder, in a saturating field, 2 K, magnetization to 14 T)."], "notes_on_the_results": {"notes": ["Through its 9 O, Gd shares faces with 2 Ni, edges with 6 Gd and 6 Ni, and corners with 6 Gd. Through its 6 O, Ni shares faces with 2 Gd, edges with 6 Gd, and corners with 6 Ni (Ni–O–Ni 154°).", "The crystal lies 26 meV per atom above another structure of this formula, one from the Materials Project in space group Pnma. That structure has a formation energy of −2.448 eV per atom and 10.8 Å³ per atom, and is listed with 20 atoms in its primitive cell. On its own mesh of k-points, that structure's gap is zero in r²SCAN+U (a full calculation may find another magnetic order, and a gap that differs by about 1 eV). The Materials Project or the COD lists a sample in that space group.", "The relaxed crystal is itself among the listed phases, one built by analogy with a form of PrNiO₃.", "The magnetic order is undecided, since the lowest states are too close to rank with confidence.", "The Ni ions lie on a symmetry axis and, by a rough count from the net moment, may have their d level partly filled, and no run started from a Jahn–Teller distortion that alternates from ion to ion. So r²SCAN+U could have missed a gap that needs such a distortion, or an order of the orbitals or charges.", "Occupations of the d shells' natural orbitals, out of 1 for each spin, with U = 2.4 eV on Ni: Ni, majority 1.00 × 3, 0.84 × 2 and minority 0.99 × 3, 0.25 × 2.", "The electrons with a U may settle in several states, and this is the lowest that a search found in this cell.", "It has no gap, as the valence and conduction bands overlap, by at least 0.48 eV.", "The crystal comes out as a metal with its U, which suits insulators: a U favours moments, and an order of charges or orbitals that would open a gap can be missed."]}, "run_times": {"relaxation_and_ground_state": ["The learned potential PET-OMat, first guess at the structure, which DFT may not use (10 atoms): 8 s on 4 vCPUs (Intel Xeon).", "r²SCAN+U single point, 23 runs (10 atoms, spin-polarised): from 7 s (4×4×4 k-mesh, light settings) to 24 s (7×7×7 k-mesh, light settings) on 4 vCPUs (AMD EPYC), summing to 5.7 min.", "r²SCAN+U single point, 8 runs (spin-polarised): from 13 s (20 atoms, 160 k-points, light settings) to 21 s (10 atoms, 1,024 k-points) on 16 vCPUs (AMD EPYC), summing to 2.2 min.", "r²SCAN+U search for the lowest filling of the orbitals, 3 runs (10 atoms, 3×3×3 k-mesh, spin-polarised, light settings): 9 to 20 s each on 4 vCPUs (AMD EPYC), summing to 48 s.", "r²SCAN+U relaxation (10 atoms, 7×7×7 k-mesh, spin-polarised, 5 steps): 11 s on 16 vCPUs (AMD EPYC).", "r²SCAN+U single point, 2 runs (10 atoms, 7×7×7 k-mesh, spin-polarised, light settings): 57 to 62 s each on 4 vCPUs (AMD EPYC).", "r²SCAN+U single point with band energies, 6 runs (10 atoms, 1,024 k-points, spin-polarised): from 13 s (bands at 72 k-points) to 53 s (bands at 392 k-points) on 16 vCPUs, summing to 2.5 min.", "Together these used 1.9 vCPU-hours."]}}